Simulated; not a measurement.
{"material": "amorphous Sc₀.₆Ti₀.₄O₁.₇ on SiGe", "family": "amorphous insulators on silicon, germanium and other cubic channels", "design": {"channel": "SiGe", "host": "Sc", "guest": "Ti", "share": 0.4, "nitrogen": 0}, "what": "one cell of amorphous Sc₀.₆Ti₀.₄O₁.₇", "formula": "Sc24Ti16O68", "method": "Quenched from the melt with the learned potential PET-MAD, which also gave the vibrations, and relaxed with its cell in r²SCAN (our DFT code). The gap with vibrations is from one snapshot, so its difference from the gap at rest is noisy. A gap is at Γ. It passes over one filled level for every 20 anions, and up to as many empty ones that are spread over fewer than ten atoms. The optical permittivity is from r²SCAN in VASP.", "check_against_measurements": {"summary": "This method failed its check, against internal photoemission from one group on 12 channels and photoemission from seven groups on silicon. Between channels, a change in the insulator's conduction edge over the channel's valence edge was 0.68 eV off (root mean square), where 0.5 was allowed and predicting no change gives 0.70. A change of insulator was 0.69 eV off for electrons, against 0.64, and 0.87 for holes, against 0.92. Without silica, both were about twice as far off as predicting no change. Against internal photoemission, the conduction edges of insulators other than silica lay 0.5 eV too low on silicon, on average, and 0.5 eV too high on germanium. Barriers for holes were 0.7 eV too high on average, and Al₂O₃'s and HfO₂'s on silicon 0.9 to 2.3 eV too high. Nine of the alloy channels weren't compared, SiGe among them. The channel's gap, which the barrier for electrons subtracts, is unchecked, as are the density, the permittivity and the bonds.", "properties": {}}, "caveats": ["By our own rule, a cell is partly crystallised if its cations' strongest Bragg peak is over half a perfect crystal's. Glassy ones have 0.15 to 0.4 of it, and some lie between.", "The hybrid's gaps of these glasses can miss those of real films by about 2 eV either way. Silica's is 9.9 eV against a measured 8.9 (Afanas'ev and Stesmans, 2000)."], "quench_ps": 13.8, "partly_crystallised": false, "density_g_cm3": 3.456, "optical_permittivity_zz": 4.096, "gap_ev": {"r2scan": 3.549, "hse06": 4.762, "dielectric_dependent_pbe0": 5.475, "dielectric_dependent_pbe0_with_vibrations": 5.207}, "cations": {"Sc": {"anions_around": 5.833, "median_bond_angstrom": 2.112}, "Ti": {"anions_around": 5.25, "median_bond_angstrom": 1.93}}, "largest_force_left_ev_angstrom": 0.029, "structure_from_learned_potential": {"lattice_angstrom": [[11.261, 0.0, 0.0], [0.0, 11.261, 0.0], [0.0, 0.0, 11.261]], "sites_fractional": [["O", 0.6286, 0.0513, 0.9872], ["O", 0.6225, 0.8008, 0.9634], ["O", 0.7585, 0.938, 0.1757], ["O", 0.6273, 0.5654, 0.2554], ["O", 0.482, 0.7955, 0.1354], ["O", 0.2244, 0.4596, 0.4305], ["Ti", 0.2385, 0.0507, 0.373], ["Ti", 0.4174, 0.1659, 0.6503], ["Sc", 0.8037, 0.5748, 0.607], ["O", 0.3413, 0.3078, 0.6015], ["Sc", 0.2961, 0.4262, 0.7228], ["O", 0.901, 0.603, 0.8633], ["O", 0.4842, 0.5152, 0.4601], ["Ti", 0.5139, 0.4796, 0.1207], ["Ti", 0.9457, 0.756, 0.8093], ["O", 0.7564, 0.4265, 0.4914], ["Sc", 0.6715, 0.7897, 0.1556], ["Ti", 0.1246, 0.1686, 0.8011], ["O", 0.9391, 0.455, 0.6527], ["O", 0.2152, 0.3536, 0.1694], ["Sc", 0.6232, 0.4106, 0.3694], ["Sc", 0.0667, 0.3494, 0.0637], ["Sc", 0.5679, 0.6883, 0.4103], ["O", 0.4461, 0.4092, 0.2566], ["O", 0.8474, 0.1387, 0.3196], ["O", 0.0048, 0.3697, 0.4439], ["Sc", 0.318, 0.6052, 0.4685], ["O", 0.3075, 0.1418, 0.0754], ["O", 0.1041, 0.1374, 0.4013], ["O", 0.0053, 0.1277, 0.7009], ["Sc", 0.3371, 0.8376, 0.225], ["O", 0.6629, 0.2858, 0.9081], ["O", 0.1568, 0.328, 0.7826], ["O", 0.4724, 0.3322, 0.0492], ["Ti", 0.8554, 0.2582, 0.209], ["O", 0.6322, 0.0431, 0.3978], ["Sc", 0.3828, 0.3575, 0.4267], ["O", 0.3691, 0.6038, 0.646], ["O", 0.5076, 0.1622, 0.206], ["Sc", 0.1537, 0.0516, 0.0494], ["O", 0.173, 0.6911, 0.5288], ["O", 0.544, 0.8411, 0.5447], ["O", 0.0928, 0.1945, 0.962], ["Ti", 0.532, 0.5772, 0.6954], ["Sc", 0.6155, 0.2141, 0.0772], ["Sc", 0.3804, 0.891, 0.5078], ["Sc", 0.8863, 0.9912, 0.7241], ["O", 0.8517, 0.0911, 0.868], ["O", 0.5641, 0.2289, 0.6697], ["O", 0.6404, 0.6521, 0.5744], ["Ti", 0.1979, 0.6554, 0.9823], ["O", 0.8867, 0.8741, 0.8897], ["Sc", 0.0029, 0.0443, 0.275], ["Ti", 0.4599, 0.7345, 0.9756], ["O", 0.652, 0.5067, 0.0192], ["O", 0.3092, 0.2159, 0.3338], ["O", 0.3886, 0.7416, 0.3781], ["O", 0.0256, 0.2237, 0.1997], ["O", 0.1278, 0.5066, 0.9779], ["O", 0.7017, 0.3394, 0.216], ["O", 0.2019, 0.9234, 0.4664], ["O", 0.9345, 0.3567, 0.92], ["Sc", 0.2248, 0.7056, 0.716], ["Sc", 0.8789, 0.3187, 0.5574], ["O", 0.3073, 0.8661, 0.684], ["O", 0.788, 0.2796, 0.7233], ["O", 0.9525, 0.9061, 0.374], ["O", 0.4761, 0.4314, 0.7629], ["O", 0.6875, 0.7872, 0.3373], ["Ti", 0.6271, 0.3421, 0.7614], ["O", 0.4002, 0.0761, 0.5196], ["Sc", 0.8357, 0.9984, 0.0276], ["Ti", 0.3164, 0.972, 0.8037], ["O", 0.6864, 0.5004, 0.7399], ["O", 0.6801, 0.9361, 0.7577], ["Ti", 0.5043, 0.1143, 0.3631], ["O", 0.9205, 0.4156, 0.1651], ["O", 0.4124, 0.8876, 0.9201], ["O", 0.5431, 0.6673, 0.8227], ["O", 0.1754, 0.9943, 0.881], ["Ti", 0.5719, 0.9559, 0.8804], ["O", 0.1885, 0.9871, 0.2311], ["O", 0.3201, 0.6737, 0.8772], ["Sc", 0.1292, 0.3038, 0.3325], ["O", 0.9406, 0.6518, 0.5127], ["Ti", 0.3569, 0.2631, 0.1595], ["O", 0.7971, 0.9199, 0.5602], ["O", 0.7906, 0.7275, 0.7219], ["O", 0.2293, 0.7498, 0.1063], ["O", 0.0033, 0.8491, 0.6792], ["O", 0.4676, 0.0473, 0.7787], ["Sc", 0.7723, 0.9446, 0.3624], ["Sc", 0.7214, 0.6378, 0.9053], ["Ti", 0.825, 0.2463, 0.8817], ["Sc", 0.0324, 0.8137, 0.5029], ["O", 0.4197, 0.5883, 0.0577], ["Sc", 0.7748, 0.5198, 0.1496], ["O", 0.7887, 0.6793, 0.078], ["O", 0.3977, 0.9735, 0.3318], ["O", 0.8065, 0.1892, 0.069], ["O", 0.5361, 0.2667, 0.4295], ["O", 0.9905, 0.0007, 0.1013], ["Ti", 0.6855, 0.8321, 0.6309], ["Sc", 0.0647, 0.5233, 0.5313], ["O", 0.1045, 0.7247, 0.8622], ["Sc", 0.0245, 0.4748, 0.82], ["O", 0.1526, 0.5383, 0.7006], ["O", 0.273, 0.1242, 0.7316]]}, "structure_after_r2scan": {"lattice_angstrom": [[11.46, -0.027, -0.051], [-0.027, 11.434, -0.266], [-0.051, -0.266, 10.759]], "sites_fractional": [["O", 0.6335, 0.0486, 0.9997], ["O", 0.6219, 0.7965, 0.9623], ["O", 0.7662, 0.9342, 0.1808], ["O", 0.6212, 0.5626, 0.2549], ["O", 0.488, 0.7816, 0.1413], ["O", 0.2339, 0.4499, 0.4336], ["Ti", 0.2412, 0.0547, 0.384], ["Ti", 0.4029, 0.1603, 0.6772], ["Sc", 0.8105, 0.5723, 0.604], ["O", 0.3333, 0.2987, 0.6175], ["Sc", 0.3025, 0.4391, 0.7303], ["O", 0.8922, 0.6048, 0.8466], ["O", 0.4886, 0.514, 0.4792], ["Ti", 0.5132, 0.4752, 0.116], ["Ti", 0.941, 0.7614, 0.8032], ["O", 0.7641, 0.4359, 0.4711], ["Sc", 0.6753, 0.7905, 0.1498], ["Ti", 0.1203, 0.1995, 0.7937], ["O", 0.9442, 0.4518, 0.6405], ["O", 0.2222, 0.3429, 0.1576], ["Sc", 0.6197, 0.4091, 0.3663], ["Sc", 0.0679, 0.3481, 0.0557], ["Sc", 0.5677, 0.6879, 0.4012], ["O", 0.4487, 0.4061, 0.2604], ["O", 0.8647, 0.1887, 0.3637], ["O", 0.0084, 0.3853, 0.4139], ["Sc", 0.3189, 0.6005, 0.4625], ["O", 0.3097, 0.1319, 0.0639], ["O", 0.1162, 0.1513, 0.4194], ["O", 0.9796, 0.1597, 0.7056], ["Sc", 0.3457, 0.8317, 0.226], ["O", 0.6981, 0.291, 0.9], ["O", 0.1729, 0.3471, 0.809], ["O", 0.4792, 0.3237, 0.0386], ["Ti", 0.864, 0.2769, 0.2192], ["O", 0.6363, 0.0454, 0.3903], ["Sc", 0.3887, 0.3489, 0.4405], ["O", 0.3638, 0.6037, 0.6471], ["O", 0.5144, 0.1649, 0.2022], ["Sc", 0.1476, 0.0485, 0.0578], ["O", 0.175, 0.6873, 0.5199], ["O", 0.541, 0.8364, 0.5405], ["O", 0.0907, 0.1813, 0.9532], ["Ti", 0.5332, 0.5689, 0.6708], ["Sc", 0.6305, 0.2181, 0.0726], ["Sc", 0.3804, 0.8907, 0.5149], ["Sc", 0.8932, 0.9941, 0.7165], ["O", 0.8284, 0.0908, 0.8583], ["O", 0.5466, 0.2202, 0.6991], ["O", 0.6488, 0.6535, 0.5642], ["Ti", 0.185, 0.6588, 0.9902], ["O", 0.8919, 0.8843, 0.8883], ["Sc", 0.0012, 0.0636, 0.2933], ["Ti", 0.4607, 0.7198, 0.9683], ["O", 0.645, 0.5064, 0.0098], ["O", 0.3187, 0.2131, 0.3329], ["O", 0.3887, 0.7383, 0.3786], ["O", 0.0281, 0.2312, 0.1987], ["O", 0.1153, 0.5159, 0.993], ["O", 0.7032, 0.3477, 0.2084], ["O", 0.2047, 0.9226, 0.4673], ["O", 0.9502, 0.3479, 0.8937], ["Sc", 0.2222, 0.703, 0.7154], ["Sc", 0.8801, 0.3158, 0.5179], ["O", 0.306, 0.8594, 0.689], ["O", 0.773, 0.2825, 0.6796], ["O", 0.9528, 0.9241, 0.3877], ["O", 0.4835, 0.4347, 0.7481], ["O", 0.6926, 0.785, 0.3405], ["Ti", 0.6323, 0.3432, 0.7592], ["O", 0.3993, 0.0746, 0.5332], ["Sc", 0.8329, 0.0071, 0.0313], ["Ti", 0.3056, 0.9616, 0.8239], ["O", 0.6866, 0.5029, 0.7308], ["O", 0.6511, 0.9258, 0.7625], ["Ti", 0.5079, 0.1142, 0.3614], ["O", 0.9172, 0.4179, 0.1482], ["O", 0.4113, 0.8723, 0.9303], ["O", 0.5366, 0.663, 0.8127], ["O", 0.182, 0.9396, 0.9159], ["Ti", 0.5597, 0.9515, 0.8953], ["O", 0.1803, 0.0007, 0.2383], ["O", 0.309, 0.6646, 0.8826], ["Sc", 0.1448, 0.3059, 0.3298], ["O", 0.9453, 0.6557, 0.5128], ["Ti", 0.3646, 0.2541, 0.1497], ["O", 0.7884, 0.9288, 0.571], ["O", 0.7876, 0.735, 0.7216], ["O", 0.2199, 0.7455, 0.1272], ["O", 0.0052, 0.8541, 0.6749], ["O", 0.4487, 0.0494, 0.8091], ["Sc", 0.772, 0.9379, 0.3715], ["Sc", 0.7156, 0.6368, 0.8937], ["Ti", 0.8461, 0.2422, 0.8257], ["Sc", 0.0414, 0.8122, 0.4941], ["O", 0.4195, 0.5795, 0.054], ["Sc", 0.77, 0.5194, 0.1441], ["O", 0.787, 0.6737, 0.0738], ["O", 0.397, 0.9758, 0.3315], ["O", 0.8098, 0.1795, 0.097], ["O", 0.5413, 0.2667, 0.4385], ["O", 0.9857, 0.0104, 0.113], ["Ti", 0.6798, 0.8294, 0.6302], ["Sc", 0.0654, 0.5248, 0.5217], ["O", 0.0926, 0.7105, 0.8568], ["Sc", 0.0234, 0.4904, 0.8157], ["O", 0.1543, 0.5347, 0.6942], ["O", 0.2479, 0.1088, 0.7482]]}, "run_times": ["r²SCAN and HSE06 on the channel's crystal in our DFT code (8 atoms): 40 s on 16 vCPUs (AMD EPYC).", "melt, quench and vibrations of the glass with PET-MAD, 6 runs (108 atoms): 1,281 to 2,616 s each on 4 vCPUs (AMD EPYC, Intel Xeon).", "r²SCAN relaxation of the glass in our DFT code, 6 runs (108 atoms): 129 to 663 s each on 16 vCPUs (AMD EPYC, Intel Xeon).", "levels of the glass in our DFT code, once with HSE06 and twice with dielectric-dependent PBE0, 6 runs (108 atoms): 391 to 522 s each on 16 vCPUs (AMD EPYC, Intel Xeon).", "melt and quench of the insulator on the channel with PET-MAD, 10 runs (231 atoms): 591 to 1,131 s each on 16 vCPUs (AMD EPYC, Intel Xeon).", "r²SCAN relaxation of the stack in our DFT code, 10 runs (231 atoms): 208 to 783 s each on 16 vCPUs (AMD EPYC, Intel Xeon)."]}